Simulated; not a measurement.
{"fragment": "CCCHCHCC", "formula": "C6H2", "face": "Mo(110)", "about": "Part of a network of reactions for the thermal atomic layer deposition of Mo on itself. The slab was cut from the crystal at rev-vdW-DF2's lattice (a = 3.149 Å), and is 6.7 Å thick, with its lowest 50% of atoms held. In rev-vdW-DF2's tests of this slab with Cl, CO and an adatom, a finer k-mesh than the energies' moved an energy of adsorption by up to 0.03 eV (1.5%), a wider cell (where the site was the same) by 0.02 eV (0.8%), and more held layers by 0.02 eV (0.9%), where the percentages are of those energies' mean size. ", "method": "Plane-wave PAW DFT. rev-vdW-DF2 made the structures and vibrations, from starts that learned potentials proposed, and r²SCAN+rVV10, optB88-vdW and RPBE are single points on those structures. optB88-vdW is close kin to rev-vdW-DF2, so their agreement shows little, and RPBE has no dispersion, so it binds large fragments too weakly. A star marks what is adsorbed. Each fragment is alone in its cell on a clean face, where a film that grows is crowded and rough. Energies are electronic, with no zero-point energy unless they say so. The slab is Mo64, with its lowest 32 atoms held, in a cell of 1.12 nm² by 22.5 Å, with a dipole correction. Its k-mesh is 2×2 shifted for structures and 3×3 for energies, which are extrapolated from a Gaussian smearing of 0.2 eV. Each energy had a search for lower electronic states. rev-vdW-DF2's also tested for a magnet, and the other methods have spin only where it found one. Free molecules and solids were relaxed in rev-vdW-DF2 too, in cells and meshes of their own, and each method has one cutoff for them and the slab. Atoms count as bonded within 1.22 times the sum of their covalent radii plus 0.1 Å, and hollows of different stacking aren't told apart. Wavenumbers are with the slab held still, so by the reduced mass the stretch of a bond to one of its atoms is too low, by up to about half where that atom is much the lighter.", "search": "The learned potential PET-MAD relaxed 112 starts, which were made by docking it at random sites. It then tried 96 changes to the lowest. Another learned potential relaxed 144 more starts. DFT relaxed 2 of the proposed structures.", "known_errors": ["Against 9 binding energies of H, O and small molecules on Ru, Rh and Ir, derived from measurements, the mean absolute error was 0.33 eV (29% of the mean size) in rev-vdW-DF2, 0.49 (43%) in r²SCAN+rVV10, 0.33 (29%) in optB88-vdW and 0.29 (25%) in RPBE. In rev-vdW-DF2, all of them were too strong. RPBE's error is mostly that of NH₃ and two alkanes, which it binds too weakly or not at all. In rev-vdW-DF2, 7 differences between them of over 0.2 eV (0.61 on average) were 25% off, and 100% had the right sign. So rev-vdW-DF2 missed our pass mark (0.2 eV and 25%, with differences under 50% off and 85% right in sign). Trends between faces are barely tested. No measured case had a halogen, a precursor or a large ligand, or was on Mo or a compound.", "A random 75 early fragments were searched again, about three times as hard and from another seed. In rev-vdW-DF2 that found a state over 0.1 eV lower (3% of a mean formation energy) in 6 of them, by at most 0.8 eV. The larger ones among them had had about 50 to 65 starts on PET-MAD, where later ones have 112."], "first_starts_that_became_something_else_on_PET-MAD": {"cyclo[CCCCCHCH]*": 4, "CCCHCCC* + H*": 1}, "formation_energy_eV": {"reaction": "6 CH4(g) → CCCHCHCC* + 11 H2(g)", "rev-vdW-DF2": 4.94, "r²SCAN+rVV10": 5.62, "optB88-vdW": 5.04, "RPBE": 6.72, "range": "1.78 eV, 32% of their mean size (0.68 eV without RPBE)", "signs": "agree"}, "in_rev-vdW-DF2": {"bonded": "C to 3 Mo (×4)", "bonds_to_the_slab_Å": {"C1–Mo(s)": [2.05, 2.17, 2.17], "C2–Mo(s)": [2.21, 2.36, 2.37], "C7–Mo(s)": [2.21, 2.36, 2.37], "C8–Mo(s)": [2.05, 2.17, 2.17]}, "own_bonds_Å": {"C1–C2": 1.42, "C2–C3": 1.46, "C3–H4": 1.09, "C3–C5": 1.37, "C5–H6": 1.1, "C5–C7": 1.46, "C7–C8": 1.42}, "bader_charge_e": -2.53, "bader_charges_e": {"C1": -0.82, "C2": -0.49, "C3": 0.0, "H4": 0.04, "C5": 0.0, "H6": 0.04, "C7": -0.49, "C8": -0.82}, "work_function_eV": {"clean": 4.84, "with_it": 4.65}, "d_band_centre_of_the_bonded_atoms_when_clean_eV": -0.21, "largest_move_of_a_slab_atom_Å": 0.16, "wavenumbers_cm-1": "125 252 297 319 329 367 384 444 446 519 565 617 719 750 871 913 984 1145 1239 1248 1351 1466 3035 3053", "poses_and_their_eV_above_it_on_the_structures_mesh": [["C to 3 Mo (×4)", 0.0], ["C to 3 Mo (×4); C to 1 Mo (×2)", 0.06]], "structure_Å": "C1 0.00 0.00 1.38; C2 -1.14 0.80 1.63; C3 -1.78 1.24 2.87; H4 -1.34 0.92 3.82; C5 -2.89 2.03 2.87; H6 -3.34 2.34 3.82; C7 -3.52 2.49 1.63; C8 -4.66 3.29 1.38; Mo(s) 1.35 -0.95 0.16; Mo(s) 0.39 1.67 0.05; Mo(s) -1.45 -0.92 0.05; Mo(s) -2.33 1.65 -0.04; Mo(s) -5.04 1.62 0.05; Mo(s) -3.21 4.21 0.05; Mo(s) -6.00 4.25 0.16"}, "run_times": ["a search for a fragment's poses with the learned potential PET-MAD (72 atoms): 357 s on 16 vCPUs (AMD EPYC).", "relaxations with a learned potential, and not DFT (72 atoms): 17 s on one shared H100.", "rev-vdW-DF2 relaxation of a slab, 3 runs (64 to 72 atoms): 29 to 84 s each on 16 vCPUs (AMD EPYC, Intel Xeon).", "rev-vdW-DF2 single point on a slab, with a search for lower electronic states, 4 runs (64 to 72 atoms): 19 to 612 s each on 16 vCPUs (AMD EPYC).", "r²SCAN+rVV10 single point on a slab, with a search for lower electronic states, 2 runs (64 to 72 atoms): 123 to 174 s each on 16 vCPUs (AMD EPYC).", "optB88-vdW single point on a slab, with a search for lower electronic states, 2 runs (64 to 72 atoms): 37 to 142 s each on 16 vCPUs (AMD EPYC, Intel Xeon).", "RPBE single point on a slab, with a search for lower electronic states, 2 runs (64 to 72 atoms): 32 to 44 s each on 16 vCPUs (AMD EPYC).", "rev-vdW-DF2 force constants of an adsorbate by finite differences in the DFT code, 2 runs (72 atoms): 790 to 800 s each on 16 vCPUs (AMD EPYC, Intel Xeon)."]}